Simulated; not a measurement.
{"formula": "Co2AlGe2", "space_group": "P-3m1", "property": "orbital make-up of the electronic states", "method": {"name": "r²SCAN, with Löwdin's projections of the states", "program": "our DFT code", "known_error": "In our tests on 61 crystals, our DFT code and VASP agreed within 0.05 eV on a centre and 1 point on a share nine times in ten, but another choice of orbitals often changes a share by 10 to 60% of itself, and typically moves a centre by 0.1 eV, or by 0.3 for an early metal's d and 0.7 for a metal's p."}, "notes": ["Our DFT code projects the states on free atoms' orbitals, made orthogonal by Löwdin's method, and our own script averages over energy, so counts and shares are approximate.", "A shell's centre is the mean energy of the middle 80% of its filled states, over all its element's atoms, and its marks are the means around their 10% and 90% points. Its count includes its share of the bonds, so a formally empty shell has one too.", "Energies are from the Fermi level, and states are counted down to −12 eV, or −17 for Al 3p, Ge 4s and Ge 4p. A shell may have gaps between its marks, so its centre is a mean and needn't be a level. Weight in a distant band can pull a mark far out, and the centre too.", "Densities of states are of both spins, and are converged to about 5%, except beside narrow peaks and in dips. Those at the Fermi level are averaged over about 0.1 eV, so beside a steep edge they take in its tail.", "The rest of the states lies in shells that aren't named, such as most elements' outer s, or in no orbital, as between the atoms. Most metals' empty p shells aren't projected on, so their neighbours' counts and shares take in part of that weight.", "The remaining notes are on the crystal's structure and ground state.", "r²SCAN puts the magnetic metals Cr, Fe and Co too low in energy beside many of their compounds, so one that has been made can seem unstable, most of all where that element is among its competing phases."], "structure": {"cell": {"a": 4.023, "c": 4.72}, "sites": [["Co", "2d", "1/3", "2/3", 0.1565], ["Al", "1a", 0, 0, 0], ["Ge", "2d", "1/3", "2/3", 0.6564]], "relaxed_in": "r²SCAN", "starting_structure": "a calculated one from the Alexandria database"}, "values": {"filled_shells": {"Co 3d": {"electrons_per_atom": 8.1, "centre_eV": -1.78, "lower_mark_eV": -4.1, "upper_mark_eV": -0.6}, "Al 3p": {"electrons_per_atom": 2.1, "centre_eV": -4.7, "lower_mark_eV": -10.8, "upper_mark_eV": -1.0}, "Ge 4s": {"electrons_per_atom": 1.3, "centre_eV": -9.46, "lower_mark_eV": -12.1, "upper_mark_eV": -4.4}, "Ge 4p": {"electrons_per_atom": 2.8, "centre_eV": -4.5, "lower_mark_eV": -8.6, "upper_mark_eV": -1.5}}, "states_at_the_fermi_level_per_eV_per_atom": 0.34, "mean_states_per_eV_per_atom_in_ranges_from_the_fermi_level": {"−1.5 to 0 eV": 1.26, "−0.3 to 0 eV": 0.51, "0 to 0.3 eV": 0.26, "0 to 1.5 eV": 0.31}, "shares_at_the_fermi_level_percent": {"Co 3d": 64, "Ge 4p": 14, "Ge 4s": 7, "Al 3p": 7, "the rest": 8}, "states_at_the_fermi_level_per_eV_per_atom_of_its_element": {"Co 3d": 0.54, "Al 3p": 0.11, "Ge 4s": 0.062, "Ge 4p": 0.12}}, "ground_state": {"method": "r²SCAN", "program": "our DFT code", "energy_above_hull_meV_per_atom": 81, "magnetic_order": "none"}, "notes_on_the_results": {"notes": ["Within 1.5 eV of the Fermi level the density of states, per eV and atom and averaged over about 0.1 eV, is highest (2.68) at −1.20 eV. It stays above half of that from −1.43 to −0.98 eV. Within 1.5 eV of the Fermi level it is lowest (0.16) at +0.50 eV."]}, "run_times": {"this_property": ["Our DFT code, r²SCAN single point with density of states (5 atoms, 800 k-points, 5,054-point k-mesh for the density of states): 25 s on 4 vCPUs (AMD EPYC)."]}}